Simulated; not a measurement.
{"series": "Guests put into the same voids of amorphous W₆₄B₂₀N₁₆, in which only the guest changes", "guest": "Sb", "host": "amorphous W₆₄B₂₀N₁₆", "what": "One extra Sb atom, put in turn into each cell's roomiest void and the roomiest that lies 4.5 Å or more from that, and the lowest way that was found out of the place in which it comes to rest. That can be the site of a host atom, which it has pushed away. These are single hops, often uphill or with neighbours moving too, and not a path across the film.", "method": "Plane-wave PAW DFT in our DFT code, in neutral cells at the host's own lattice, with a Gaussian smearing of 0.1 eV and no vibrational terms. r²SCAN relaxed the atoms to about 0.025 eV/Å, and ran climbing-image elastic bands to 0.06, at the one k-point (¼, ¼, ¼) and without the program's default test that a top has only one unstable direction. Its energies are single points with a search for lower electronic states, on a shifted 2×2×2 mesh, with a smooth cutoff centred on 510 eV, and are extrapolated to no smearing. PBEsol and RPBE have the same structures, scaled to the host's volume in that functional, with no relaxation or search of their own, so a very low barrier can come out negative. They start from r²SCAN's state, or for a foreign guest from V to Ni afresh, with a moment on it.", "search": "The learned potential PET-MAD-S 1.6 let the guest fall, up to six times, to any lower state that it found within 2 Å or behind a barrier under 0.3 eV. It then pulled it in up to 16 directions until it rested in a well 2 Å or more away, and relaxed up to six of those paths. r²SCAN ran up to four of the lowest. From r²SCAN's start, another learned potential then made bands to up to 32 points around the guest, and r²SCAN ran up to three of the lowest. Where r²SCAN met a lower start, both searches proposed again from there, for up to six rounds in all. r²SCAN's lowest band from the last start that moves the guest 1.8 Å or more is given, with any that ends in a well preferred. In 3 of the voids a like guest's result pointed to a much lower path or site, so its path, or its whole structure with this guest in its place, was tried too, with more rounds from any lower start. ", "definitions": "The solution energy is the cell's with the guest, less the host's and that of an atom of the guest's element. Where the host relaxed to a lower state once the guest was taken out, that state is the reference (host_settled_by_eV). The barrier is the path's top over its start, and the top over the element is the sum of those two. Any settling of the glass along the path counts in its top and end. Where the guest's resting place includes the chief moves of a still lower state, which the same cell reached once a guest was taken out in another run, that one is the reference (host_settled_in_another_run_by_eV). An element's reference is its crystal, relaxed in each functional: rhombohedral Sb. A rate is (kT/h) exp(−barrier/kT), with that prefactor assumed, for a guest that is already at the start. It ignores the hop back, and so is no rate of diffusion. Neighbours lie within 0.45 Å of the sum of the two covalent radii. Charges and volumes are Bader's, and are null where the program warned of unstable basins at or beside the guest, and for Be, whose charges proved erratic. Moments are Hirshfeld's, and in a host that is otherwise no magnet a small one on the cell alone may be an artefact. atoms_near lists those within 3.6 Å of the guest, by their x, y and z from it in Å. band is at the one k-point, and gives each image's distance of the guest from its start in Å, and its energy in eV. Of the other bands, an unfinished one was usually stopped as too high, so its top is no saddle, and one to no well ends under 0.05 eV below its top. band's_warnings are the program's own codes. estimated_change_at_a_relaxed_volume_eV comes from the pressures and the bulk modulus, and isn't included in any value.", "lab_check": "This missed its check. It rests on three loose measurements of Cu's activation energy, with a mark of 25% on average. The last probably includes the energy of solution, and our mean top over the element is 58% under it. We found no value that we could use for amorphous Ta–N, Ta–Si–N, Ti–Si–N, W–N or a carbide. In 32 scored cases in metallic glasses the same barrier was on average 53% off, and too low in all. So these single hops' barriers and rates shouldn't be taken for those of long-range diffusion. No solution energy was checked.", "known_errors": "Sites differ, so in nitrides and carbides a case's mean solution energy has a standard error of about 0.24 eV (34% of its typical size), and its mean barrier one of 0.23 eV (18%). In other hosts those are 0.16 eV (26%) and 0.18 eV (16%). A missed path leaves a barrier too high, and a missed site leaves a solution energy too high and usually its barrier too low. A settling of the glass that no run exposed counts as binding, and leaves a solution energy too low. The later rounds of the search lowered the first round's top by over 0.1 eV in 161 of 791 voids. In 5% of hops the motion across the top is chiefly the host's, so the barrier of the guest's own step may differ. In 15 cases, a search twice as hard from another seed moved 90 solution energies by a mean of 0.24 eV (31% of their mean size): 22 down and 14 up by over 0.1 eV, and at worst by 2.0. It moved 88 barriers by a mean of 0.29 eV (22% of their mean size): 22 down and 24 up by over 0.1 eV, and at worst by 2.5. It moved those 15 cases' mean barriers by a mean of 0.16 eV (12% of their mean size). Going from the one k-point to the mesh moved 1309 barriers of voids and vacancies by a mean of 0.05 eV (5% of their mean size), and a 3×3×3 mesh then moved 16 voids' barriers by a mean of 0.02 eV (1% of their mean size). VASP's r²SCAN, on the same structures, differed from 23 barriers by a mean of 0.005 eV (0.5% of their mean size). The test of a top's order left 13 voids' barriers unchanged, 12 of them in metallic glasses. Three more, in trial cells of nitrides, gave no comparison, as the repeat found a lower start. No larger cell was tried.", "the_host": {"cells": "3 periodic cells with no surface, chosen from four or five for a low energy and no strong Bragg peak, though so small a cell can be partly ordered or demixed. Learned potentials quenched them from the melt (NEP89, under 1 GPa, at about 10 and 200 K/ps; PET-MAD-S 1.6 at about 400 K/ps), with springs to keep hot anions from pairing. The learned PET-MAD-S 1.6 annealed each briefly and kept whichever of 630 or more local disturbances, swaps of unlike atoms among them, lowered it, and r²SCAN relaxed it to about zero stress. Such a glass can still settle further, and a deposited film can be more porous, less pure or crystalline.", "atoms_in_a_cell": {"B": 22, "N": 18, "W": 70}, "in_r²SCAN_without_spin": {"density_g_cm3": 16.06, "one_cell's_rough_bulk_modulus_GPa": 290, "states_at_the_Fermi_level_per_eV_and_atom": 0.43, "mean_Bader_charges_e": {"B": -0.95, "N": -1.54, "W": 0.7}}}, "over_the_voids": {"solution_energy_eV": {"count": 6, "mean": {"r²SCAN": 1.77, "PBEsol": 1.42, "RPBE": 1.77}, "r²SCAN's_range": [0.19, 2.93], "r²SCAN's_standard_error": 0.38, "methods'_agreement_beyond_0.05_eV": {"on_each_member's_sign": {"agree": 6, "disagree": 0}, "on_each_pair's_order": {"agree": 12, "disagree": 0, "too_close_to_tell": 3}}}, "barrier_eV": {"count": 6, "mean": {"PBEsol": 3.78, "RPBE": 3.41}, "r²SCAN's_range": [1.85], "r²SCAN's_standard_error": 0.66, "methods'_agreement_beyond_0.05_eV": {"on_each_member's_sign": {"agree": 6, "disagree": 0}, "on_each_pair's_order": {"agree": 14, "disagree": 0, "too_close_to_tell": 1}}}, "top_over_the_element_eV": {"count": 6, "mean": {"PBEsol": 5.2, "RPBE": 5.17}, "r²SCAN's_range": [3.88], "r²SCAN's_standard_error": 0.62, "methods'_agreement_beyond_0.05_eV": {"on_each_member's_sign": {"agree": 6, "disagree": 0}, "on_each_pair's_order": {"agree": 13, "disagree": 1, "too_close_to_tell": 1}}}}, "voids": [{"cell": 1, "doubts": ["Some of these results are doubtful; see the notes after them."], "solution_energy_eV": {"r²SCAN": 2.03, "PBEsol": 1.61, "RPBE": 2.03}, "barrier_eV": {"r²SCAN": 1.85, "PBEsol": 2.0, "RPBE": 1.69}, "top_over_the_element_eV": {"r²SCAN": 3.88, "PBEsol": 3.61, "RPBE": 3.71}, "end_over_start_eV": {"r²SCAN": 1.74, "PBEsol": 1.9, "RPBE": 1.67}, "log10_of_the_hop's_rate_per_s": {"100 °C": {"r²SCAN": -12.1, "PBEsol": -14.2, "RPBE": -9.9, "spread": 4.3}, "400 °C": {"r²SCAN": -0.7, "PBEsol": -1.9, "RPBE": 0.5, "spread": 2.4}}, "host_settled_by_eV": {"r²SCAN": 1.3}, "in_r²SCAN": {"start's_distance_from_the_void_Å": 0.6, "at_the_start": {"neighbours": {"W": {"count": 8, "shortest_Å": 2.66, "mean_Å": 2.76}}, "charge_e": -0.22, "volume_Å³": 18.6, "moment_μB": 0.0, "atoms_near": "N -0.26 -0.23 2.61; W 0.82 -0.20 -2.52; N -2.36 -0.81 0.96; W 1.28 1.12 2.06; W 1.44 -2.09 0.86; W -1.35 -2.36 0.12; W -1.39 1.21 -2.03; W 1.29 2.25 -1.03; W 2.87 -0.28 -0.46; W -1.12 2.70 0.18; N -2.77 1.27 -0.52; N -1.75 2.04 1.89; B -0.47 -2.68 2.27; N -2.82 -1.75 -1.23; W -1.70 -1.30 -2.84"}, "host_atoms_displaced_over_1_Å_at_the_start": {"B": 2, "N": 4, "W": 1}, "rise_in_the_cell's_pressure_on_insertion_GPa": 3.64, "estimated_change_at_a_relaxed_volume_eV": {"solution_energy": -0.27, "barrier": -0.26}, "at_the_top": {"neighbours": {"W": {"count": 9, "shortest_Å": 2.58, "mean_Å": 2.9}}, "charge_e": -0.35, "volume_Å³": 20.0, "moment_μB": 0.0, "atoms_near": "W -0.61 2.29 -1.01; W 1.48 -2.14 -0.04; W -0.64 0.88 2.42; W -1.18 -1.91 -1.50; W -0.80 -2.15 1.57; W 1.82 2.03 1.01; N 1.51 2.12 -1.32; N 0.82 -2.07 -2.01; W 0.89 0.84 -2.94; N -1.75 -0.81 2.67; B 1.61 0.61 2.81; W -2.89 0.44 -1.57; W 3.10 0.65 -1.10; W -2.82 2.08 0.56; B -1.31 1.55 -2.92; W 3.29 -0.16 1.40"}, "moving_most_across_the_top": "the guest", "at_the_end": {"neighbours": {"W": {"count": 10, "shortest_Å": 2.5, "mean_Å": 2.88}}, "charge_e": -0.4, "volume_Å³": 19.0, "moment_μB": 0.0}, "jump_Å": 2.25, "neighbours_left_behind": 3, "other_atoms_that_moved_over_1_Å": ["W 1.4", "W 1.0"], "band": [[0.0, 0.0], [0.2, 0.66], [0.3, 0.96], [0.8, 1.1], [1.3, 1.13], [1.5, 1.63], [1.9, 1.78], [2.2, 1.71]], "other_bands'_tops_eV": ["2.97", "2.43 (unfinished)", "2.87 (unfinished)", "2.97 (unfinished)", "2.97 (unfinished)", "4.40 (unfinished)"], "moved_with_spin": false, "rise_in_the_cell's_pressure_from_start_to_top_GPa": 1.69}, "notes_on_the_results": {"doubts": ["The host settled by 1.3 eV around this guest, so its cell is no longer quite the one that other guests met."]}}, {"cell": 1, "took_the_site_of_a_host_atom": "N", "solution_energy_eV": {"r²SCAN": 0.19, "PBEsol": 0.3, "RPBE": 0.48}, "barrier_eV": {"PBEsol": 5.45, "RPBE": 5.13}, "top_over_the_element_eV": {"PBEsol": 5.75, "RPBE": 5.6}, "end_over_start_eV": {"PBEsol": 5.12, "RPBE": 4.87}, "log10_of_the_hop's_rate_per_s": {"100 °C": {"r²SCAN": -62.1, "PBEsol": -60.7, "RPBE": -56.3, "spread": 5.8}, "400 °C": {"r²SCAN": -28.4, "PBEsol": -27.6, "RPBE": -25.2, "spread": 3.2}}, "in_r²SCAN": {"start's_distance_from_the_void_Å": 1.6, "at_the_start": {"neighbours": {"W": {"count": 9, "shortest_Å": 2.61, "mean_Å": 2.87}}, "charge_e": -0.34, "volume_Å³": 20.7, "moment_μB": 0.0, "atoms_near": "W 2.53 0.62 0.18; W -2.05 -1.60 -0.49; W -2.11 0.67 1.65; W 0.63 1.72 -2.16; N 0.32 -0.19 -2.81; W -1.02 -1.77 2.07; W -0.01 2.76 1.05; W 0.64 0.65 2.84; W -1.89 2.09 -1.08; W 2.13 -0.89 -2.04; N -2.61 0.09 -1.76; N 0.71 -1.39 2.88; N 2.68 0.33 2.23; B 0.04 3.44 -1.02"}, "host_atoms_displaced_over_1_Å_at_the_start": {"B": 1, "N": 2, "W": 1}, "rise_in_the_cell's_pressure_on_insertion_GPa": 4.57, "estimated_change_at_a_relaxed_volume_eV": {"solution_energy": -0.32, "barrier": -0.5}, "at_the_top": {"neighbours": {"B": {"count": 1, "shortest_Å": 2.36, "mean_Å": 2.36}, "W": {"count": 8, "shortest_Å": 2.7, "mean_Å": 3.08}}, "charge_e": 0.1, "volume_Å³": 22.2, "moment_μB": 0.0, "atoms_near": "B 1.83 -0.72 1.30; W -1.31 1.12 2.09; N -0.78 -2.23 -1.36; N 1.03 0.02 -2.58; W -2.35 1.41 -0.52; W 2.23 -1.07 -1.46; W -0.82 0.74 -2.88; W -2.97 -1.00 0.89; N 0.41 1.41 2.91; W 3.19 0.76 0.15; W -2.46 -1.15 -1.87; W 1.81 1.92 -2.03"}, "moving_most_across_the_top": "the guest", "at_the_end": {"neighbours": {"B": {"count": 1, "shortest_Å": 2.31, "mean_Å": 2.31}, "N": {"count": 1, "shortest_Å": 2.27, "mean_Å": 2.27}, "W": {"count": 8, "shortest_Å": 2.78, "mean_Å": 3.07}}, "charge_e": 0.29, "volume_Å³": 20.4, "moment_μB": 0.0}, "jump_Å": 3.66, "neighbours_left_behind": 7, "other_atoms_that_moved_over_1_Å": ["W 3.2", "B 1.6", "N 1.6"], "band": [[0.0, 0.0], [1.0, 0.67], [1.6, 1.48], [1.9, 4.39], [2.2, 4.71], [1.8, 4.24], [1.7, 3.8], [1.9, 4.23], [1.9, 4.89], [2.9, 5.32], [3.7, 4.99]], "other_bands'_tops_eV": ["7.37 (unfinished)", "7.65 (unfinished)"], "moved_with_spin": false, "rise_in_the_cell's_pressure_from_start_to_top_GPa": 2.78}}, {"cell": 2, "took_the_site_of_a_host_atom": "W", "doubts": ["Some of these results are doubtful; see the notes after them."], "solution_energy_eV": {"r²SCAN": 1.98, "PBEsol": 1.65, "RPBE": 1.88}, "barrier_eV": {"r²SCAN": 3.15, "PBEsol": 3.37, "RPBE": 2.93}, "top_over_the_element_eV": {"r²SCAN": 5.13, "PBEsol": 5.02, "RPBE": 4.81}, "end_over_start_eV": {"r²SCAN": 2.72, "PBEsol": 2.86, "RPBE": 2.63}, "log10_of_the_hop's_rate_per_s": {"100 °C": {"r²SCAN": -29.7, "PBEsol": -32.6, "RPBE": -26.7, "spread": 5.9}, "400 °C": {"r²SCAN": -10.4, "PBEsol": -12.1, "RPBE": -8.8, "spread": 3.3}}, "host_settled_in_another_run_by_eV": {"r²SCAN": 0.15}, "in_r²SCAN": {"start's_distance_from_the_void_Å": 1.7, "at_the_start": {"neighbours": {"W": {"count": 9, "shortest_Å": 2.73, "mean_Å": 3.03}}, "charge_e": 0.07, "volume_Å³": 21.1, "moment_μB": 0.0, "atoms_near": "B 0.40 -2.64 0.34; W -0.42 0.29 2.68; N 1.10 2.04 -1.48; W -0.32 -2.14 -1.82; W -1.49 -2.21 1.07; N 0.46 -0.47 -2.80; W -2.00 1.94 -0.78; B -1.48 2.09 1.45; W -2.63 -0.75 -1.11; W 1.47 -1.53 2.20; W -2.80 0.21 1.48; W 0.13 3.36 -0.15; W 2.74 1.99 -0.44; W -1.26 0.35 -3.34"}, "host_atoms_displaced_over_1_Å_at_the_start": {"B": 1, "N": 1, "W": 1}, "rise_in_the_cell's_pressure_on_insertion_GPa": 5.07, "estimated_change_at_a_relaxed_volume_eV": {"solution_energy": -0.35, "barrier": -0.49}, "at_the_top": {"neighbours": {"B": {"count": 1, "shortest_Å": 2.4, "mean_Å": 2.4}, "W": {"count": 7, "shortest_Å": 2.75, "mean_Å": 2.96}}, "charge_e": -0.1, "volume_Å³": 23.7, "moment_μB": 0.0, "atoms_near": "B -1.72 1.57 0.56; W 1.15 -2.07 1.40; W -0.05 2.65 -1.03; W 0.02 2.32 1.81; W -2.85 -0.44 0.59; W -2.20 1.23 -1.60; N 0.98 1.42 -2.43; W 2.27 0.55 1.93; N 1.07 -0.74 2.86; B 0.10 -3.18 -0.47; W 2.60 1.38 -1.37; W -1.90 -3.05 -0.03"}, "moving_most_across_the_top": "W, 5.2 Å from the guest", "at_the_end": {"neighbours": {"B": {"count": 1, "shortest_Å": 2.29, "mean_Å": 2.29}, "N": {"count": 1, "shortest_Å": 2.36, "mean_Å": 2.36}, "W": {"count": 8, "shortest_Å": 2.54, "mean_Å": 2.96}}, "charge_e": 0.25, "volume_Å³": 17.7, "moment_μB": 0.0}, "jump_Å": 4.78, "neighbours_left_behind": 8, "other_atoms_that_moved_over_1_Å": ["W 5.2", "W 3.2", "W 1.5"], "band": [[0.0, 0.0], [0.2, 0.62], [1.1, 0.93], [1.1, 1.59], [1.1, 3.24], [1.2, 1.78], [1.6, 1.04], [2.3, 1.47], [2.7, 0.64], [3.5, 1.62], [4.8, 2.74]], "band's_warnings": ["neb_end_point"], "other_bands'_tops_eV": ["3.24", "6.11 (unfinished)"], "moved_with_spin": false, "rise_in_the_cell's_pressure_from_start_to_top_GPa": 2.66}, "notes_on_the_results": {"doubts": ["The motion across the top is chiefly that of other atoms, so the barrier of the hopping atom's own step may differ."]}}, {"cell": 2, "solution_energy_eV": {"r²SCAN": 1.25, "PBEsol": 0.83, "RPBE": 1.27}, "barrier_eV": {"r²SCAN": 2.68, "PBEsol": 2.83, "RPBE": 2.48}, "top_over_the_element_eV": {"r²SCAN": 3.93, "PBEsol": 3.66, "RPBE": 3.75}, "end_over_start_eV": {"r²SCAN": 2.33, "PBEsol": 2.38, "RPBE": 2.18}, "log10_of_the_hop's_rate_per_s": {"100 °C": {"r²SCAN": -23.3, "PBEsol": -25.3, "RPBE": -20.6, "spread": 4.7}, "400 °C": {"r²SCAN": -6.9, "PBEsol": -8.0, "RPBE": -5.4, "spread": 2.6}}, "in_r²SCAN": {"start's_distance_from_the_void_Å": 1.0, "at_the_start": {"neighbours": {"W": {"count": 8, "shortest_Å": 2.66, "mean_Å": 2.89}}, "charge_e": -0.35, "volume_Å³": 21.0, "moment_μB": 0.0, "atoms_near": "W 1.52 -0.29 2.16; W 0.47 -2.04 -1.69; W -0.91 1.64 -2.08; B 1.53 1.95 1.32; W -2.72 -0.30 0.70; W -0.71 2.68 0.80; W 2.11 0.39 -2.02; W -0.98 -2.52 1.20; B -2.70 0.54 -1.34; N 2.44 -1.57 -1.36; N -2.47 1.63 1.39; W -2.04 -1.24 -2.36; N 1.83 -2.24 2.01; W -0.79 -0.70 3.37"}, "host_atoms_displaced_over_1_Å_at_the_start": {"B": 2, "N": 2, "W": 3}, "rise_in_the_cell's_pressure_on_insertion_GPa": 4.43, "estimated_change_at_a_relaxed_volume_eV": {"solution_energy": -0.31, "barrier": -0.38}, "at_the_top": {"neighbours": {"W": {"count": 9, "shortest_Å": 2.49, "mean_Å": 2.83}}, "charge_e": -0.27, "volume_Å³": 19.5, "moment_μB": 0.0, "atoms_near": "W -1.32 -1.59 -1.38; W 0.07 2.55 -0.53; W 2.37 -0.69 0.99; W 0.84 1.66 1.94; W 0.17 -1.24 2.41; B 2.45 1.44 0.02; W 0.08 0.96 -2.69; W 0.51 -2.95 0.22; W -2.11 0.21 2.18; B -1.96 0.16 -2.62; W 0.98 -1.99 -2.62"}, "moving_most_across_the_top": "the guest", "at_the_end": {"neighbours": {"W": {"count": 8, "shortest_Å": 2.58, "mean_Å": 2.77}}, "charge_e": -0.41, "volume_Å³": 19.8, "moment_μB": 0.0}, "jump_Å": 2.95, "neighbours_left_behind": 6, "other_atoms_that_moved_over_1_Å": ["N 2.7", "W 1.3", "W 1.0"], "band": [[0.0, 0.0], [0.6, 0.6], [0.7, 1.29], [0.6, 1.22], [0.7, 1.34], [0.9, 1.95], [1.6, 2.58], [2.2, 2.44], [2.6, 2.36], [2.9, 2.17], [3.0, 2.39]], "band's_warnings": ["neb_end_point"], "other_bands'_tops_eV": ["4.50 (unfinished)", "4.66 (unfinished)"], "moved_with_spin": false, "rise_in_the_cell's_pressure_from_start_to_top_GPa": 2.24}}, {"cell": 3, "took_the_site_of_a_host_atom": "W", "solution_energy_eV": {"r²SCAN": 2.23, "PBEsol": 1.63, "RPBE": 2.1}, "barrier_eV": {"PBEsol": 6.23, "RPBE": 5.5}, "top_over_the_element_eV": {"PBEsol": 7.86, "RPBE": 7.6}, "end_over_start_eV": {"PBEsol": 5.82, "RPBE": 5.21}, "log10_of_the_hop's_rate_per_s": {"100 °C": {"r²SCAN": -64.9, "PBEsol": -71.3, "RPBE": -61.4, "spread": 9.9}, "400 °C": {"r²SCAN": -30.0, "PBEsol": -33.5, "RPBE": -28.0, "spread": 5.5}}, "in_r²SCAN": {"start's_distance_from_the_void_Å": 2.7, "at_the_start": {"neighbours": {"B": {"count": 1, "shortest_Å": 2.52, "mean_Å": 2.52}, "N": {"count": 1, "shortest_Å": 2.53, "mean_Å": 2.53}, "W": {"count": 10, "shortest_Å": 2.82, "mean_Å": 3.11}}, "charge_e": 0.17, "volume_Å³": 21.2, "moment_μB": 0.0, "atoms_near": "B -1.74 -0.63 1.71; N 0.84 -0.64 -2.31; W -1.28 -0.68 -2.42; W 2.54 -0.69 1.07; W -1.31 1.51 2.05; W -1.58 -2.54 0.33; W 0.98 -2.86 0.72; W -3.12 0.12 0.17; W 2.38 -1.56 -1.40; B -2.13 2.34 0.16; W 0.83 3.04 0.68; B 2.34 1.61 1.57; B 0.90 1.88 2.58; W 3.09 1.36 -0.62; W -0.20 -1.68 3.01; N -1.39 1.23 -2.94; B -2.78 -1.74 -1.31"}, "host_atoms_displaced_over_1_Å_at_the_start": {"B": 2, "N": 2, "W": 3}, "rise_in_the_cell's_pressure_on_insertion_GPa": 3.73, "estimated_change_at_a_relaxed_volume_eV": {"solution_energy": -0.2, "barrier": -1.0}, "at_the_top": {"neighbours": {"W": {"count": 7, "shortest_Å": 2.52, "mean_Å": 2.82}}, "charge_e": -0.2, "volume_Å³": 21.5, "moment_μB": 0.0, "atoms_near": "W -1.41 -1.13 -1.75; W 1.08 -0.18 2.27; W 1.23 2.24 0.02; W -1.16 -2.10 1.13; N -1.79 0.83 -2.04; N 0.69 2.22 -2.02; W 2.03 0.63 -2.23; B 0.82 -1.12 -2.78; N -1.00 -2.84 -0.85; W 3.16 0.08 0.38; B 0.29 2.43 2.08; W 1.36 -2.77 0.92"}, "moving_most_across_the_top": "the guest", "at_the_end": {"neighbours": {"B": {"count": 1, "shortest_Å": 2.49, "mean_Å": 2.49}, "W": {"count": 10, "shortest_Å": 2.52, "mean_Å": 2.84}}, "charge_e": -0.19, "volume_Å³": 17.9, "moment_μB": 0.0}, "jump_Å": 3.25, "neighbours_left_behind": 8, "other_atoms_that_moved_over_1_Å": ["W 2.0"], "band": [[0.0, 0.0], [0.2, 0.44], [0.1, 0.05], [0.3, 0.42], [0.7, 1.14], [0.7, 2.19], [0.7, 3.26], [1.1, 4.3], [2.4, 5.67], [3.1, 5.5], [3.2, 5.47]], "proposed_paths_that_gave_no_band": 1, "moved_with_spin": false, "rise_in_the_cell's_pressure_from_start_to_top_GPa": 5.3}}, {"cell": 3, "solution_energy_eV": {"r²SCAN": 2.93, "PBEsol": 2.5, "RPBE": 2.85}, "barrier_eV": {"r²SCAN": 2.92, "PBEsol": 2.81, "RPBE": 2.72}, "top_over_the_element_eV": {"r²SCAN": 5.85, "PBEsol": 5.31, "RPBE": 5.57}, "end_over_start_eV": {"r²SCAN": 2.55, "PBEsol": 2.71, "RPBE": 2.4}, "log10_of_the_hop's_rate_per_s": {"100 °C": {"r²SCAN": -26.5, "PBEsol": -25.1, "RPBE": -23.8, "spread": 2.7}, "400 °C": {"r²SCAN": -8.7, "PBEsol": -7.9, "RPBE": -7.2, "spread": 1.5}}, "in_r²SCAN": {"start's_distance_from_the_void_Å": 1.0, "at_the_start": {"neighbours": {"W": {"count": 8, "shortest_Å": 2.66, "mean_Å": 2.94}}, "charge_e": -0.03, "volume_Å³": 19.3, "moment_μB": 0.0, "atoms_near": "W -1.19 1.18 -2.06; W 0.86 -1.05 2.35; N 0.67 -1.88 -1.86; W -1.36 1.23 2.09; B 1.48 2.21 0.84; W 1.67 1.78 -1.39; W 0.51 -2.76 -0.09; N -2.67 0.96 -0.77; B 2.36 -1.71 0.47; N 0.28 2.49 1.70; N -0.52 -2.53 1.60; W 2.93 0.45 1.00; W -2.19 -1.47 2.00; B -2.81 -1.77 -0.30; W 2.76 -0.92 -1.65; N -0.97 -0.35 3.25; W 0.66 -0.59 -3.37; W -1.45 -2.40 -2.13; W -0.27 3.58 -0.08"}, "host_atoms_displaced_over_1_Å_at_the_start": {"N": 2}, "rise_in_the_cell's_pressure_on_insertion_GPa": 4.3, "estimated_change_at_a_relaxed_volume_eV": {"solution_energy": -0.27, "barrier": -0.18}, "at_the_top": {"neighbours": {"B": {"count": 1, "shortest_Å": 2.5, "mean_Å": 2.5}, "W": {"count": 7, "shortest_Å": 2.57, "mean_Å": 2.74}}, "charge_e": -0.28, "volume_Å³": 20.9, "moment_μB": 0.0, "atoms_near": "B -0.91 -2.31 -0.31; W 0.96 0.71 2.28; W 1.38 0.70 -2.06; W -0.29 -1.82 1.92; W -2.70 -0.72 0.03; W -1.39 1.99 1.40; W -1.35 -0.99 -2.27; W -1.87 1.59 -1.68; N -0.39 0.77 -3.03; N 0.01 3.16 0.54; N -3.19 1.29 -0.15; N 2.40 2.01 1.63; N 1.41 -2.88 1.48; W 1.85 3.06 -0.11; N 1.10 -0.98 3.27; W 0.58 -2.81 -2.15"}, "moving_most_across_the_top": "W, 2.8 Å from the guest", "at_the_end": {"neighbours": {"B": {"count": 1, "shortest_Å": 2.65, "mean_Å": 2.65}, "W": {"count": 7, "shortest_Å": 2.58, "mean_Å": 2.75}}, "charge_e": -0.37, "volume_Å³": 21.4, "moment_μB": 0.0}, "jump_Å": 2.44, "neighbours_left_behind": 5, "other_atoms_that_moved_over_1_Å": ["N 2.2", "W 1.6", "N 1.0", "W 1.0"], "band": [[0.0, 0.0], [0.1, 1.27], [0.1, 1.46], [0.1, 0.98], [0.2, 0.57], [0.6, 0.09], [1.4, 1.39], [1.7, 2.31], [1.9, 2.47], [2.1, 2.82], [2.4, 2.62]], "other_bands'_tops_eV": ["4.69 (unfinished)"], "moved_with_spin": false, "rise_in_the_cell's_pressure_from_start_to_top_GPa": 1.24}}], "run_times": ["a search for paths on the learned potential PET-MAD-S 1.6 (111 atoms): 4,791 s on 16 vCPUs (Intel Xeon).", "r²SCAN relaxations and elastic bands in our DFT code, for a guest in a void, 21 runs (111 atoms): 19 to 97 s each on one H100.", "searches for saddles and their ends with a learned potential, and not DFT, 9 runs (111 atoms): 20 to 132 s each on one shared H100.", "a search for paths on the learned potential PET-MAD-S 1.6, 6 runs (111 atoms): 546 to 3,229 s each on 4 vCPUs (AMD EPYC).", "searches for lower electronic states, and single points in r²SCAN, PBEsol and RPBE, in our DFT code, 7 runs (110 to 111 atoms): 39 to 106 s each on one H100.", "r²SCAN relaxation of an element's crystal in our DFT code (2 atoms): 18 s on 8 vCPUs (AMD EPYC).", "PBEsol relaxation of an element's crystal in our DFT code (2 atoms): 12 s on 8 vCPUs (AMD EPYC).", "RPBE relaxation of an element's crystal in our DFT code (2 atoms): 16 s on 8 vCPUs (AMD EPYC).", "searches for lower electronic states, and single points in r²SCAN, PBEsol and RPBE, in our DFT code, 3 runs (110 atoms): 34 to 39 s each on one H200."]}